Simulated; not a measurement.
{"formula": "Sc4In5Ga2", "space_group": "P2/m", "property": "magnetic moments under pressure", "method": {"name": "r²SCAN, from cells of slightly less and more volume with the shape and atoms relaxed, at 0 K", "program": "dft", "known_error": "In our tests of r²SCAN on three strongly magnetic metals, the net moment's fall with pressure was within 12% of the measured one in two of them, but three times too small in YFe₂, and in 29 crystals whose d ln m/d ln V was 1 or more, another meta-GGA found no magnetic order in half, and typically differed by a factor of two in the rest."}, "caution": "The crystal's structure or ground state is in some doubt; see the notes after the results.", "values": {"log_moment_slope_with_log_volume": -3.87, "hydrostatic_bulk_modulus_GPa": 72.4}, "structure": {"cell": {"a": 7.574, "b": 3.282, "c": 9.49, "beta": 95.07}, "sites": [["Sc", "2m", 0.2507, 0, 0.5608], ["Sc", "2m", 0.3236, 0, 0.13], ["In", "1b", 0, 0.5, 0], ["In", "2n", 0.0507, 0.5, 0.3169], ["In", "2n", 0.327, 0.5, 0.8446], ["Ga", "2n", 0.431, 0.5, 0.3708]], "relaxed_in": "r²SCAN", "starting_structure": "a calculated one from the Alexandria database"}, "ground_state": {"method": "r²SCAN", "program": "dft", "energy_above_hull_meV_per_atom": 23, "magnetic_order": "antiferromagnetic"}, "notes_on_the_results": {"notes": ["With 2% less and more volume (steps of 0.02 in ln V), and the shape and atoms relaxed, in the same magnetic order, the pressure changes by +1.52 and −1.38 GPa, which is a bulk modulus of 72.4 GPa. Each 1% of volume changes a by 0.32%, b by 0.48% and c by 0.20%, and the angles too.", "The integral of the spin density's size, which is 0.08 μB per atom, changes by +6.95% when squeezed and by −8.52% when stretched, so d ln m/d ln V is −3.87.", "The remaining notes are on the crystal's structure and ground state.", "DFT often gives a metal weak moments that the real one lacks, so this one's may not be real."]}, "run_times": {"this_property": ["r²SCAN relaxation in a fixed cell, 9 runs (22 atoms, 180 k-points, spin-polarised): from 41 s (1 step) to 5.4 min (4 steps) on 16 vCPUs, summing to 23 min."]}}